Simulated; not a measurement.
{"formula": "Na2PtH6", "space_group": "Fm-3m", "property": "band gap", "method": {"name": "HSE06, without phonons or spin–orbit coupling, but for the values that name the coupling", "program": "dft", "known_error": "In our tests on nine compounds of Pd, Pt or Ir without moments, none an oxide, fluoride or chloride, HSE06 missed the measured gap by 0.3 eV on average, either way."}, "notes": ["HSE06's band edges were sought on its k-mesh, at points where the ground state's bands lie at or near their edges, and where its own levels pointed to a narrower gap. So a place that symmetry doesn't fix is usually taken from those bands, and is only rough.", "The change that spin–orbit coupling makes to the gap is from HSE06 made self-consistent with it.", "Coordinates of k are in the reciprocal axes of the conventional cell."], "structure": {"cell": {"a": 7.266}, "sites": [["Na", "8c", 0.25, 0.25, 0.25], ["Pt", "4a", 0, 0, 0], ["H", "24e", 0.2251, 0, 0]], "relaxed_in": "r²SCAN", "starting_structure": "a calculated one from the Materials Project"}, "values": {"band_gap_eV": 4.61, "gap_type": "indirect", "valence_top_at": "near k = (0.4, 0.4, 0.05)", "conduction_bottom_at": "X", "least_direct_gap_eV": 5.45, "least_direct_gap_at": "X", "band_gap_with_spin_orbit_eV": 4.46, "least_direct_gap_with_spin_orbit_eV": 5.28}, "ground_state": {"method": "r²SCAN", "program": "dft", "energy_above_hull_meV_per_atom": 0, "band_gap_eV": 3.98, "band_gap_with_spin_orbit_eV": 3.83, "magnetic_order": "none"}, "run_times": {"this_property": ["HSE06 single point with band energies (9 atoms, 4×4×4 k-mesh, bands at 1 k-point): 7 s on 16 vCPUs (AMD EPYC).", "HSE06+SOC single point with band energies (9 atoms, 4×4×4 k-mesh, bands at 1 k-point): 19 s on 16 vCPUs (AMD EPYC).", "Together these used 6.9 vCPU-minutes."]}}